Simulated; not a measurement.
{"formula": "SrCu2Al", "space_group": "R3m", "property": "electric field gradients and quadrupole couplings", "method": {"name": "r²SCAN", "program": "dft", "known_error": "In our tests on 74 crystals, 83 quadrupole couplings of various elements lay typically 10% from the measured ones, and within 25% four times in five, though small ones can be far off."}, "notes": ["The gradients are for atoms at rest. Vzz is the tensor's principal value of largest size. A coupling is the size of eQVzz/h, for the isotope's tabulated quadrupole moment Q (Stone, IAEA, INDC(NDS)-0833, 2021). A site's number counts its element's sites in the structure's order."], "caution": "Some of these results are doubtful; see the notes after them.", "values": {"sites": {"Sr": {"Vzz_1e21_V_per_m2": -7.47, "asymmetry": 0.0, "isotope": "87Sr", "quadrupole_coupling_size_MHz": 55.1, "highest_NQR_line_MHz": 9.19}, "Cu1": {"Vzz_1e21_V_per_m2": 7.11, "asymmetry": 0.0, "Vzz_axis": "along c", "isotope": "63Cu", "quadrupole_coupling_size_MHz": 37.8, "highest_NQR_line_MHz": 18.9}, "Cu2": {"Vzz_1e21_V_per_m2": 5.03, "asymmetry": 0.0, "Vzz_axis": "along c", "isotope": "63Cu", "quadrupole_coupling_size_MHz": 26.8, "highest_NQR_line_MHz": 13.4}, "Al": {"Vzz_1e21_V_per_m2": 2.46, "asymmetry": 0.0, "isotope": "27Al", "quadrupole_coupling_size_MHz": 8.71, "highest_NQR_line_MHz": 2.61}}}, "structure": {"cell": {"a": 4.235, "c": 16.673}, "sites": [["Sr", "3a", 0, 0, 0], ["Cu", "3a", 0, 0, 0.1882], ["Cu", "3a", 0, 0, 0.5071], ["Al", "3a", 0, 0, 0.8117]], "relaxed_in": "r²SCAN", "starting_structure": "a calculated one from the Alexandria database"}, "ground_state": {"method": "r²SCAN", "program": "dft", "energy_above_hull_meV_per_atom": 79, "magnetic_order": "none"}, "notes_on_the_results": {"notes": ["By Löwdin's projections, Cu1's d orbitals hold 9.75 electrons, and dxy + dx²−y² − (dxz + dyz)/2 − dz² is −0.05, with z along the axis of Vzz; Cu2's d orbitals hold 9.74 electrons, and dxy + dx²−y² − (dxz + dyz)/2 − dz² is −0.05, with z along the axis of Vzz. These counts move charge from anions to cations, so they compare only between sites with like neighbours, and to about 0.03 electron. A positive imbalance makes Vzz more positive, but uneven p orbitals, which aren't counted, often outweigh it.", "At Sr and Al, a coarser mesh of k-points may change the gradient by up to a quarter, or by 0.04 × 10²¹ V/m² where it is small.", "The remaining notes are on the crystal's structure and ground state.", "The crystal's relaxation began in space group Cm with 4 atoms in the primitive cell, and ended within 0.03 Å of the higher symmetry of space group R3m.", "The crystal lies 79 meV per atom above another structure of this formula, one built by analogy with a form of SrCu₂Ga, in space group R-3m."]}, "run_times": {"this_property": ["r²SCAN single point with electric field gradients, 2 runs (4 atoms): 39 s (4,693 k-points) and 1.7 min (11,492 k-points) on 16 vCPUs (Intel Xeon).", "r²SCAN single point (4 atoms, 2,560 k-points): 32 s on 16 vCPUs (Intel Xeon).", "Together these used 46 vCPU-minutes."]}}